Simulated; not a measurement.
{"formula": "Ni7Ir", "space_group": "Fm-3m", "property": "surface energy and work function", "of": {"face": "(1 0 0)", "terminations": ["Ni3Ir, with 4 Ni at 1.77 Å beneath it as cut", "4 Ni, with Ni3Ir at 1.77 Å beneath it as cut"]}, "method": {"name": "r²SCAN on a slab", "program": "dft", "known_error": "In our r²SCAN tests on four faces of Fe and Ni, work functions were 0.25 to 1.0 eV too low, and Fe's mean surface energy matched measurement; other magnets' are untested."}, "notes": ["The slab was started in the crystal's magnetic order, and no other was tried at the face.", "The surface stress is rough: in our test on one face of a metal, it went from 0.8 to 1.9 N/m with the mesh and the thickness.", "The moments are sizes, for each element's outermost atoms, however deep those lie. Each is within a sphere whose radius is about 0.4 of its atom's shortest bond, so a change in that bond at the face changes the value by that alone.", "The cut breaks 47.7 Ni–Ni (2.51 Å) and 15.9 Ni–Ir (2.51 Å) bonds per nm², for the two new faces together.", "The slab's two sides differ, so its energy and stress are their means, and any pair of numbers is in the order of the terminations.", "The slab is bare and stoichiometric. A learned potential (PET-OMat) chose its cut and starting positions, from which r²SCAN relaxed it, with its middle held. A reconstruction may have been missed, and no other thickness was tried.", "The values leave out spin–orbit coupling.", "The remaining notes are on the crystal's structure and ground state.", "r²SCAN can give a metal moments that are too large, or that the real one lacks, and can choose the wrong order."], "values": {"mean_surface_energy_J_per_m2": 2.55, "work_function_eV": [5.08, 4.91], "mean_tensile_surface_stress_averaged_over_directions_N_per_m": 2.3, "outer_atoms_move_out_from_slab_middle_A": [{"Ir": 0.03, "Ni": -0.09}, {"Ni": -0.09}], "moment_within_spheres_of_topmost_atoms_μB": [{"Ir": 0.92, "Ni": 0.94}, {"Ir": 0.69, "Ni": 0.88}], "their_moment_within_spheres_in_the_crystal_μB": [{"Ir": 0.62, "Ni": 0.86}, {"Ir": 0.62, "Ni": 0.82}]}, "structure": {"cell": {"a": 7.093}, "sites": [["Ni", "4a", 0, 0, 0], ["Ni", "24d", 0, 0.25, 0.25], ["Ir", "4b", 0.5, 0.5, 0.5]], "relaxed_in": "r²SCAN", "starting_structure": "a calculated one from the Alexandria database", "slab": {"atoms": 24, "thickness_A": 10.6, "surface_cell": {"a": 5.02, "b": 5.02, "gamma": 90.0}}}, "ground_state": {"method": "r²SCAN", "program": "dft", "energy_above_hull_meV_per_atom": 16, "magnetic_order": "ferromagnetic"}, "run_times": {"this_property": ["The learned potential PET-OMat, first guess at the structure, which DFT may not use (8 atoms): 8 s on 4 vCPUs (AMD EPYC).", "The learned potential PET-OMat, screening and relaxations of candidate slabs, 3 runs (at most 96 atoms): from 22 s (1 face) to 67 s (7 faces) on 16 vCPUs, summing to 2.1 min.", "r²SCAN relaxation in a fixed cell, 5 runs (spin-polarised, cell with vacuum): from 49 s (24 atoms, 64 k-points, 4 steps) to 6.5 min (40 atoms, 48 k-points, 8 steps) on 16 vCPUs (AMD EPYC), summing to 14 min.", "r²SCAN single point, 5 runs (spin-polarised, cell with vacuum): from 51 s (24 atoms, 121 k-points) to 4.7 min (40 atoms, 88 k-points) on 16 vCPUs (AMD EPYC), summing to 14 min.", "r²SCAN single point, 3 runs (8 atoms, spin-polarised): from 2.2 min (1,936 k-points) to 5.0 min (2,288 k-points) on 4 vCPUs (AMD EPYC), summing to 10 min.", "Together these used 9.0 vCPU-hours.", "These runs were for 5 cuts of its faces together."]}}